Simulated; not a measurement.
{"formula": "La4GaCBi", "space_group": "Cmcm", "property": "electric field gradients and quadrupole couplings", "method": {"name": "r²SCAN", "program": "dft", "known_error": "In our tests on 74 crystals, 83 quadrupole couplings of various elements lay typically 10% from the measured ones, and within 25% four times in five, though small ones can be far off."}, "notes": ["The gradients are for atoms at rest. Vzz is the tensor's principal value of largest size. A coupling is the size of eQVzz/h, for the isotope's tabulated quadrupole moment Q (Stone, IAEA, INDC(NDS)-0833, 2021, and for Bi arXiv:2503.19488). A site's number counts its element's sites in the structure's order. The gradients are calculated with harder PAW data than usual, which can change the gradients at elements other than Bi by about a tenth.", "Spin–orbit coupling is left out, which can move the gradients at and beside Bi. In our tests it moved some heavy elements' by next to nothing, and Bi's in Bi₂Se₃ by over half."], "caution": "Some of these results are doubtful; see the notes after them.", "values": {"sites": {"La1": {"Vzz_1e21_V_per_m2": 2.47, "asymmetry": 0.6, "isotope": "139La", "quadrupole_coupling_size_MHz": 12.3, "highest_NQR_line_MHz": 2.53}, "La2": {"Vzz_1e21_V_per_m2": -16.6, "asymmetry": 0.31, "isotope": "139La", "quadrupole_coupling_size_MHz": 82.8, "highest_NQR_line_MHz": 17.6}, "La3": {"Vzz_1e21_V_per_m2": -34.3, "asymmetry": 0.17, "isotope": "139La", "quadrupole_coupling_size_MHz": 171, "highest_NQR_line_MHz": 36.5}, "Ga": {"Vzz_1e21_V_per_m2": -3.76, "asymmetry": 0.11, "isotope": "69Ga", "quadrupole_coupling_size_MHz": 15.5, "highest_NQR_line_MHz": 7.79}, "C": {"Vzz_1e21_V_per_m2": 1.59, "asymmetry": 0.16}, "Bi": {"Vzz_1e21_V_per_m2": -19.4, "asymmetry": 0.62, "Vzz_axis": "along b (towards a neighbouring La)", "isotope": "209Bi", "quadrupole_coupling_size_MHz": 198, "highest_NQR_line_MHz": 31.9}}}, "structure": {"cell": {"a": 7.117, "b": 17.078, "c": 7.132}, "sites": [["La", "4c", 0, 0.066, 0.25], ["La", "4c", 0, 0.4126, 0.25], ["La", "8d", 0.25, 0.25, 0], ["Ga", "4c", 0, 0.8838, 0.25], ["C", "4c", 0, 0.2727, 0.25], ["Bi", "4c", 0, 0.6093, 0.25]], "relaxed_in": "r²SCAN", "starting_structure": "a calculated one from the Alexandria database"}, "ground_state": {"method": "r²SCAN", "program": "dft", "energy_above_hull_meV_per_atom": 50, "magnetic_order": "none"}, "notes_on_the_results": {"notes": ["By Löwdin's projections, Bi's p orbital along the axis of Vzz holds 1.32 electrons, and the two across it 1.28 each on average. These counts move charge from anions to cations, so they compare only between sites with like neighbours, and to about 0.03 electron. In our tests an imbalance of under 0.2 electron followed the gradient poorly.", "At La1, La2, La3, Ga and C, a coarser mesh of k-points may change the gradient by up to a quarter, or by 0.04 × 10²¹ V/m² where it is small."]}, "run_times": {"this_property": ["r²SCAN single point with electric field gradients, 2 runs (14 atoms, 800 eV cutoff): 40 s (200 k-points) and 59 s (480 k-points) on 16 vCPUs (AMD EPYC).", "r²SCAN single point (14 atoms, 200 k-points): 20 s on 16 vCPUs (AMD EPYC).", "Together these used 32 vCPU-minutes."]}}